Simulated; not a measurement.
{"formula": "Rb3PtO2", "space_group": "Pnnm", "property": "Bader charges", "method": {"name": "r²SCAN+rVV10, with Bader's analysis of the density", "program": "our DFT code", "known_error": "In our tests on over 100 crystals, our DFT code's and VASP's mean charges of an element differed by 0.01 e in the median, and by about 0.3 e at most, in perchlorates, where our DFT code's match a calculation with all the electrons."}, "notes": ["A Bader charge is not an oxidation state: in a salt it's usually smaller, and in an alloy it also counts how the atoms share the space.", "Our own script averages the atoms' charges, and gives any maximum of the density on a bond between two like atoms of a non-metal or metalloid to those atoms.", "The values leave out spin–orbit coupling.", "The remaining notes are on the crystal's structure and ground state.", "Without a U, the gap in r²SCAN+rVV10 of a compound with moments on an open d shell can be several times too narrow.", "The magnetic orders were compared without spin–orbit coupling, which is strong on Pt, and can change which is lowest.", "r²SCAN+rVV10 can choose the wrong magnetic order, or give one to a crystal that really has none."], "caution": "The crystal's structure or ground state is in some doubt; see the notes after the results.", "values": {"mean_charges_e": {"Rb": 0.79, "Pt": -0.02, "O": -1.18}, "mean_basin_volumes_Å3": {"Rb": 26.5, "Pt": 33.8, "O": 16.6}}, "structure": {"cell": {"a": 5.991, "b": 10.77, "c": 4.542}, "sites": [["Rb", "2a", 0, 0, 0], ["Rb", "4g", 0.3948, 0.234, 0], ["Pt", "2c", 0, 0.5, 0], ["O", "4g", 0.2522, 0.6126, 0]], "relaxed_in": "r²SCAN+rVV10", "starting_structure": "a calculated one from the Open Quantum Materials Database"}, "ground_state": {"method": "r²SCAN+rVV10", "program": "our DFT code", "energy_above_hull_meV_per_atom": 0, "magnetic_order": "antiferromagnetic", "kind_of_order_is_decided_in_this_method": false}, "notes_on_the_results": {"notes": ["The remaining notes are on the crystal's structure and ground state.", "The magnetic order is undecided, since the lowest states are too close to rank with confidence.", "The gap depends on the order: in r²SCAN+rVV10 and on the same k-points, another state, with a net moment of 1.0 μB per formula unit, has a gap that is 0.12 eV narrower."]}, "run_times": {"this_property": ["Our DFT code, r²SCAN+rVV10 single point with Bader charges (24 atoms, 72 k-points, spin-polarised): 43 s on 16 vCPUs (AMD EPYC)."]}}